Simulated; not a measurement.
{"formula": "ZnInGaO4", "space_group": "R3m", "property": "point defect", "of": {"defect": "N on O's site", "site": ["O", "3a", 0, 0, 0.0977]}, "method": {"name": "r²SCAN supercell at one k-point, searched from several starting structures in PBEsol, corrected for its size, and set against HSE06's band edges", "program": "VASP 6.6.1, with our DFT code for the band edges and the permittivity, and pydefect 0.10.1 for the correction", "known_error": "Twenty-four acceptors' levels were 0.26 eV from measured ones on average, and mostly too deep; formation energies were 0.5 eV off for Schottky and Frenkel pairs, nearly all in halides, and a like calculation of neutral oxygen vacancies was 0.8 eV off."}, "notes": ["N₂ and O₂ are taken as no richer than at 1000 K and 1 bar, and all else is at 0 K.", "The remaining notes are on the crystal's structure and ground state.", "The gap of an oxide of Zn, Cd, In or tetravalent Sn in r²SCAN is often half the real one."], "caution": "Some of these results are doubtful; see the notes after them.", "structure": {"cell": {"a": 3.311, "c": 25.764}, "sites": [["Zn", "3a", 0, 0, 0], ["In", "3a", 0, 0, 0.2157], ["Ga", "3a", 0, 0, 0.4316], ["O", "3a", 0, 0, 0.0977], ["O", "3a", 0, 0, 0.3553], ["O", "3a", 0, 0, 0.5074], ["O", "3a", 0, 0, 0.9235]], "relaxed_in": "r²SCAN", "starting_structure": "a calculated one from the Materials Project"}, "values": {"host_band_gap_eV": 3.01, "stable_charges": [1, 0, -1], "transition_levels": [{"charges": "+1/0", "above_valence_band_eV": 0.51, "below_conduction_band_eV": 2.5}, {"charges": "0/-1", "above_valence_band_eV": 2.38, "below_conduction_band_eV": 0.63}], "formation_energy_with_fermi_level_at_valence_band_top_eV": {"+1": 1.55, "0": 2.06, "-1": 4.45}, "formation_energy_with_fermi_level_in_mid_gap_eV": 2.06, "growth_for_these_energies": {"favours_the_defect": "most", "chemical_potentials_from_elements_at_0_K_eV": {"N": -1.03, "O": -3.07}, "in_equilibrium_with": ["the phases into which the crystal would decompose, in its place", "N₂ gas at 1000 K and 1 bar", "solid ZnO from the Materials Project", "solid ZnGa₂O₄ from the Materials Project", "solid InO from Alexandria"]}, "unpaired_electrons": {"+1": 0, "0": 1, "-1": 0}, "capture_of_a_carrier": {"charge_before": -1, "captures": "hole", "zero_phonon_line_eV": 2.38, "relaxation_energy_eV": 0.81, "mean_phonon_energy_meV": 52, "huang_rhys_factor": 15.7, "classical_barrier_to_nonradiative_capture_eV": 0.77, "emission_peak_if_radiative_eV": 1.57, "emission_width_at_300_K_eV": 0.55}}, "ground_state": {"method": "r²SCAN", "program": "our DFT code", "energy_above_hull_meV_per_atom": 22, "magnetic_order": "none"}, "notes_on_the_results": {"notes": ["Charges from +1 to −1 were calculated, in a supercell of 63 atoms whose images lie 9.9 Å apart. There, at one mean-value k-point, away from Γ, VASP relaxed 30 defect structures with PBEsol, and then, with r²SCAN, the best at each charge that the defect held. A relaxation stops, often at its first step in the second functional, once it is predicted to gain under 4 meV more in the first or 8 meV in the second, and that gain is counted. One that runs out of steps may have up to 50 meV left. The size correction (after Kumagai and Oba) uses a static permittivity of 9.4 to 13.0 by axis. Each of three sites of O had its own search through the charges. The numbers here are for the site O1, on which the defect costs least in r²SCAN, to within 0.05 eV, at a charge of 0. Of the four sites that O has, only three were calculated.", "Aligned by the mean electrostatic potential, HSE06's valence-band top lies 0.96 eV below r²SCAN's, and its conduction-band bottom 0.29 eV above r²SCAN's, whose gap is 1.76 eV with the supercell's settings. Unless it is said below, a deep level stays put while those edges move, so its depth changes by that edge's shift.", "With r²SCAN, VASP also ran the states that are stable or nearly so in a larger supercell, of 175 atoms whose images lie 12.8 Å apart, but at a charge of +1, a filled level lies too near an empty one there to be sure that it holds its electrons. So they all keep the first cell's energies, of which that state's is less sure than usual.", "At a charge of −1, it has 3 Ga at 1.87 Å and 1 Zn at 2.27 Å, where O had 3 Ga at 1.91 Å. At a charge of 0, with one unpaired electron and 66% of the atoms' spin on one N, it has 3 Ga at 1.93 Å, where O had 3 Ga at 1.91 Å. At a charge of +1, it has 3 Ga at 1.96 Å and 1 Zn at 2.13 Å, where O had 3 Ga at 1.91 Å.", "These energies put the crystal 22 meV per atom above its competing phases of other formulas, which is within the functional's error, so it is taken as level with them, which narrows the chemical potentials' range or fixes them.", "At a charge of −1 the defect can capture a hole from the valence-band top, which frees 2.38 eV. The atoms then move, by 2.5 amu^½ Å in mass-weighted distance, and give 0.81 eV to phonons, so the emission peaks at 1.57 eV. Of that relaxation, 0.31 eV is the correction for the cell's size, mostly for the ions' polarisation beyond it. The motion and its forces are only those within the cell. By the forces that set off that motion, the phonons' mean energy is 52 meV, and so the Huang–Rhys factor is 16. That makes the band 0.48 eV wide at half its height in the cold, and 0.55 eV at 300 K. The two states' parabolas cross 0.77 eV up, which is the classical barrier to capture without light. Any error in HSE06's gap passes into these energies. Stiff modes rule the phonons' mean energy, so the Huang–Rhys factor is a lower bound. The hole is taken from its band's edge, though by this method it first traps itself in this crystal, by perhaps 0.25 eV, which would lower the zero-phonon line by as much. In our tests in GaN, this method's emission peaks were 0.15 to 0.9 eV too low.", "The levels on the other sites are only for information, and are from r²SCAN's energies, counted from HSE06's valence-band top. On O2 it costs 0.72 eV more in mid-gap, and has (+1/0) at 1.07 eV; (0/−1) at 2.00 eV. On O4 it costs 0.94 eV more in mid-gap, and has (+1/0) at 1.07 eV; (0/−1) at 1.69 eV.", "The level (+1/0) lies inside r²SCAN's own valence band, and would leave the gap if it moved with that edge to HSE06's. Only the nearest neighbours are listed, so longer bonds may be left out. An element's sites are numbered in the order in which the structure lists them. HSE06 often makes so wide a gap too narrow, by a few tenths of an eV or, in the widest, by over 2 eV, so levels may lie further from one edge or both than is given, and one just inside the true gap may be missed. The edges' error also passes into the formation energies of charged states, and of those with a shallow or localised carrier."]}, "run_times": {"this_property": ["Our DFT code, r²SCAN single point (7 atoms, 121 k-points): 4 s on 4 vCPUs (AMD EPYC).", "Our DFT code, HSE06 single point with band energies (7 atoms, 121 k-points, bands at 3 k-points): 31 s on 16 vCPUs (AMD EPYC).", "Our DFT code, r²SCAN single point with band energies (7 atoms, 432 k-points, bands at 4 k-points): 5 s on 4 vCPUs (AMD EPYC).", "Our DFT code, r²SCAN DFPT Γ-point phonons, permittivity and Born charges with their ground state (7 atoms, 256 k-points, 256-point k-mesh for the density and further k-points of its own for the field's response): 15 s on 16 vCPUs (AMD EPYC).", "pydefect, finite-size charge corrections, 42 runs: 1 to 3 s each on 4 vCPUs (AMD EPYC), summing to 93 s.", "Its runs, timed or not, include those on the perfect crystal, and any on an element, but not those behind its hull of competing phases."]}}